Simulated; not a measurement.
{"formula": "Rh2Zn11", "space_group": "I-43m", "property": "Bader charges", "method": {"name": "r²SCAN, with Bader's analysis of the density", "program": "our DFT code", "known_error": "In our tests on over 100 crystals, our DFT code's and VASP's mean charges of an element differed by 0.01 e in the median, and by about 0.3 e at most, in perchlorates, where our DFT code's match a calculation with all the electrons."}, "notes": ["Sites are numbered by element in the order of the structure's list, and are given only where an element's atoms differ by 0.05 e or more.", "A Bader charge is not an oxidation state: in a salt it's usually smaller, and in an alloy it also counts how the atoms share the space.", "Our own script averages the atoms' charges, and gives any maximum of the density on a bond between two like atoms of a non-metal or metalloid to those atoms.", "Electrons between the atoms, as in an electride, count as an atom's unless the density has a maximum there."], "values": {"mean_charges_e": {"Rh": -0.86, "Zn": 0.16}, "charges_of_unlike_sites_e": {"Zn1": 0.23, "Zn2": 0.12, "Zn3": 0.15}, "mean_basin_volumes_Å3": {"Rh": 17.5, "Zn": 13.3}}, "structure": {"cell": {"a": 8.987}, "sites": [["Rh", "8c", 0.1725, 0.1725, 0.1725], ["Zn", "8c", 0.3934, 0.3934, 0.3934], ["Zn", "12e", 0.3557, 0, 0], ["Zn", "24g", 0.1906, 0.1906, 0.4583]], "relaxed_in": "r²SCAN", "starting_structure": "a calculated one from the Materials Project"}, "ground_state": {"method": "r²SCAN", "program": "our DFT code", "energy_above_hull_meV_per_atom": 0, "magnetic_order": "none"}, "run_times": {"this_property": ["Our DFT code, r²SCAN single point with Bader charges (26 atoms, 7×7×7 k-mesh): 33 s on 16 vCPUs (AMD EPYC)."]}}